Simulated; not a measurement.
{"fragment": "CHNH2", "formula": "CH3N", "face": "tetragonal WSi₂(112)", "about": "Part of a network of reactions for the thermal atomic layer deposition of WSi2 on itself. The slab was cut from the crystal at rev-vdW-DF2's lattice (a = 3.226, c = 7.858 Å), and is 8.4 Å thick, with its lowest 57% of atoms held and Si outermost. In rev-vdW-DF2 it had the lowest surface energy of 19 endings of 9 low-index faces that aren't polar, each in its smallest cell, at chemical potentials midway between those of the film's equilibria with its two neighbouring solids. In rev-vdW-DF2's tests of this slab with Cl, CO and an adatom, a finer k-mesh than the energies' moved an energy of adsorption by up to 0.005 eV (0.3%), a wider cell (where the site was the same) by 0.04 eV (2.4%), and more held layers by 0.09 eV (5.5%), where the percentages are of those energies' mean size. Its outer atoms shift off their symmetric places, in patterns that lie within 0.02 eV a cell of one another. The film is taken to be this form of the crystal, though it may grow in another, or be amorphous.", "method": "Plane-wave PAW DFT. rev-vdW-DF2 made the structures and vibrations, from starts that learned potentials proposed, and r²SCAN+rVV10, optB88-vdW and RPBE are single points on those structures. optB88-vdW is close kin to rev-vdW-DF2, so their agreement shows little, and RPBE has no dispersion, so it binds large fragments too weakly. A star marks what is adsorbed. Each fragment is alone in its cell on a clean face, where a film that grows is crowded and rough. Energies are electronic, with no zero-point energy unless they say so. The slab is W24Si60, with its lowest 48 atoms held, in a cell of 1.24 nm² by 25 Å, with a dipole correction. Its k-mesh is 2×2 shifted for structures and 3×3 for energies, which are extrapolated from a Gaussian smearing of 0.2 eV. Each energy had a search for lower electronic states. rev-vdW-DF2's also tested for a magnet, and the other methods have spin only where it found one. Free molecules and solids were relaxed in rev-vdW-DF2 too, in cells and meshes of their own, and each method has one cutoff for them and the slab. Atoms count as bonded within 1.22 times the sum of their covalent radii plus 0.1 Å, and hollows of different stacking aren't told apart. Wavenumbers are with the slab held still, so by the reduced mass the stretch of a bond to one of its atoms is too low, by up to about half where that atom is much the lighter.", "search": "The learned potential PET-MAD relaxed 40 starts, which were made by docking it at random sites. It then tried 16 changes to the lowest. Another learned potential relaxed 96 more starts. DFT relaxed 5 of the proposed structures.", "known_errors": ["Against 9 binding energies of H, O and small molecules on Ru, Rh and Ir, derived from measurements, the mean absolute error was 0.33 eV (29% of the mean size) in rev-vdW-DF2, 0.49 (43%) in r²SCAN+rVV10, 0.33 (29%) in optB88-vdW and 0.29 (25%) in RPBE. In rev-vdW-DF2, all of them were too strong. RPBE's error is mostly that of NH₃ and two alkanes, which it binds too weakly or not at all. In rev-vdW-DF2, 7 differences between them of over 0.2 eV (0.61 on average) were 25% off, and 100% had the right sign. So rev-vdW-DF2 missed our pass mark (0.2 eV and 25%, with differences under 50% off and 85% right in sign). Trends between faces are barely tested. No measured case had a halogen, a precursor or a large ligand, or was on Mo or a compound.", "A random 75 early fragments were searched again, about three times as hard and from another seed. In rev-vdW-DF2 that found a state over 0.1 eV lower (3% of a mean formation energy) in 6 of them, by at most 0.8 eV. The larger ones among them had had about 50 to 65 starts on PET-MAD, where later ones have 112."], "formation_energy_eV": {"reaction": "CH4(g) + NH3(g) → CHNH2* + 2 H2(g)", "rev-vdW-DF2": 1.11, "r²SCAN+rVV10": 1.22, "optB88-vdW": 1.11, "RPBE": 1.83, "range": "0.72 eV, 55% of their mean size (0.11 eV without RPBE)", "signs": "agree"}, "in_rev-vdW-DF2": {"bonded": "C to 2 Si", "bonds_to_the_slab_Å": {"C1–Si(s)": [1.96, 1.97]}, "own_bonds_Å": {"C1–H2": 1.1, "C1–N3": 1.42, "N3–H4": 1.02, "N3–H5": 1.02}, "bader_charge_e": -1.01, "bader_charges_e": {"C1": -0.75, "H2": 0.05, "N3": -1.04, "H4": 0.37, "H5": 0.36}, "work_function_eV": {"clean": 4.63, "with_it": 4.09}, "largest_move_of_a_slab_atom_Å": 0.47, "wavenumbers_cm-1": "132 171 307 374 458 502 661 805 1052 1101 1295 1568 2957 3322 3460", "poses_and_their_eV_above_it_on_the_structures_mesh": [["C to 2 Si", 0.0], ["C to 2 Si", 0.04], ["C to 1 Si and 1 W; N to 1 Si", 0.06], ["C to 1 Si and 1 W", 0.28]], "structure_Å": "C1 0.00 0.00 1.16; H2 -0.39 -0.79 1.83; N3 -0.02 1.27 1.80; H4 0.11 1.25 2.81; H5 0.56 1.98 1.36; Si(s) -1.14 -0.29 -0.42; Si(s) 1.43 -0.75 0.07"}, "doubts": ["Some of these results are doubtful; see the notes after them."], "notes_on_the_results": {"doubts": ["It moves distant atoms of the slab by up to 0.44 Å, so its energy may include a change of the face itself."]}, "run_times": ["a search for a fragment's poses with the learned potential PET-MAD (89 atoms): 127 s on 16 vCPUs (AMD EPYC).", "relaxations with a learned potential, and not DFT (89 atoms): 27 s on one shared H100.", "rev-vdW-DF2 relaxation of a slab, 6 runs (84 to 89 atoms): 26 to 377 s each on 16 vCPUs (AMD EPYC, Intel Xeon).", "rev-vdW-DF2 single point on a slab, with a search for lower electronic states, 3 runs (84 to 89 atoms): 16 to 643 s each on 16 vCPUs (AMD EPYC, Intel Xeon).", "r²SCAN+rVV10 single point on a slab, with a search for lower electronic states, 2 runs (84 to 89 atoms): 82 to 111 s each on 16 vCPUs (AMD EPYC).", "optB88-vdW single point on a slab, with a search for lower electronic states, 2 runs (84 to 89 atoms): 29 to 101 s each on 16 vCPUs (AMD EPYC, Intel Xeon).", "RPBE single point on a slab, with a search for lower electronic states, 2 runs (84 to 89 atoms): 19 to 67 s each on 16 vCPUs (AMD EPYC, Intel Xeon).", "rev-vdW-DF2 force constants of an adsorbate by finite differences in the DFT code (89 atoms): 628 s on 16 vCPUs (AMD EPYC)."]}